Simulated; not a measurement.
{"formula": "Fe2Ni3Ir", "space_group": "P2_1/m", "property": "electric field gradients and quadrupole couplings", "method": {"name": "r²SCAN", "program": "our DFT code", "known_error": "These runs use our DFT code's usual PAW data, as the ground state did."}, "notes": ["The gradients are for atoms at rest. Vzz is the tensor's principal value of largest size. A coupling is the size of eQVzz/h, for the isotope's tabulated quadrupole moment Q (Stone, IAEA, INDC(NDS)-0833, 2021). A site's number counts its element's sites in the structure's order.", "Spin–orbit coupling is left out, which can move the gradients at and beside Ir. In our tests it moved some heavy elements' by next to nothing, and Bi's in Bi₂Se₃ by over half.", "The gradients are those of the magnetic state, whose order, uneven filling of the orbitals or slight distortion can give a site a gradient or an asymmetry that the structure's symmetry forbids. Where it makes a site's atoms differ, the largest is given. An NQR line leaves out the hyperfine field of that order, which would split it.", "The remaining notes are on the crystal's structure and ground state.", "r²SCAN puts the magnetic metals Cr, Fe and Co too low in energy beside many of their compounds, so one that has been made can seem unstable, most of all where that element is among its competing phases.", "The magnetic orders were compared without spin–orbit coupling, which is strong on Ir, and can change which is lowest.", "r²SCAN can give a metal moments that are too large, or that the real one lacks, and can choose the wrong order."], "caution": "Some of these results are doubtful; see the notes after them.", "structure": {"cell": {"a": 5.121, "b": 3.645, "c": 7.586, "beta": 91.53}, "sites": [["Fe", "2e", 0.13, 0.25, 0.0875], ["Fe", "2e", 0.6504, 0.25, 0.4118], ["Ni", "2e", 0.114, 0.25, 0.7542], ["Ni", "2e", 0.123, 0.25, 0.4196], ["Ni", "2e", 0.6356, 0.25, 0.0815], ["Ir", "2e", 0.6126, 0.25, 0.7456]], "relaxed_in": "r²SCAN", "starting_structure": "a calculated one from the Alexandria database"}, "values": {"sites": {"Fe1": {"Vzz_1e21_V_per_m2": 3.07, "asymmetry": 0.12}, "Fe2": {"Vzz_1e21_V_per_m2": -2.18, "asymmetry": 0.8}, "Ni1": {"Vzz_1e21_V_per_m2": -2.76, "asymmetry": 0.3, "isotope": "61Ni", "quadrupole_coupling_size_MHz": 10.8, "highest_NQR_line_MHz": 5.49}, "Ni2": {"Vzz_1e21_V_per_m2": -1.0, "asymmetry": 0.0, "isotope": "61Ni", "quadrupole_coupling_size_MHz": 3.91, "highest_NQR_line_MHz": 1.95}, "Ni3": {"Vzz_1e21_V_per_m2": -2.99, "asymmetry": 0.27, "isotope": "61Ni", "quadrupole_coupling_size_MHz": 11.7, "highest_NQR_line_MHz": 5.94}, "Ir": {"Vzz_1e21_V_per_m2": 2.24, "asymmetry": 0.36, "Vzz_axis": "along b", "isotope": "191Ir", "quadrupole_coupling_size_MHz": 44.3, "highest_NQR_line_MHz": 22.6}}}, "ground_state": {"method": "r²SCAN", "program": "our DFT code", "energy_above_hull_meV_per_atom": 42, "magnetic_order": "ferromagnetic"}, "notes_on_the_results": {"notes": ["At Ir, a coarser mesh of k-points changes the gradient by 14%.", "By Löwdin's projections in our DFT code, Ir's d orbitals hold 8.19 electrons, and dxy + dx²−y² − (dxz + dyz)/2 − dz² is −0.02, with z along the axis of Vzz. These counts move charge from anions to cations, so they compare only between sites with like neighbours, and to about 0.03 electron. A positive imbalance makes Vzz more positive, but uneven p orbitals, which aren't counted, often outweigh it.", "The gradient at Ir is less sure than the known error says.", "The gradient at Ni1, Ni2 and Ni3 is less sure than the known error says. In our repeats of gradients over 0.3 × 10²¹ V/m² that passed our other checks, our DFT code's and VASP's sizes differed by over a quarter at 17 of 48 sites of Ni, against 4% of the sites of most other elements.", "At Fe1, Fe2, Ni1, Ni2 and Ni3, a coarser mesh of k-points may change the gradient by up to a quarter, or by 0.04 × 10²¹ V/m² where it is small."]}, "run_times": {"this_property": ["Our DFT code, r²SCAN single point with electric field gradients (12 atoms, 1,296 k-points, spin-polarised): 3.3 min on 16 vCPUs (Intel Xeon).", "Our DFT code, r²SCAN single point with electric field gradients on a coarser k-mesh as a check (12 atoms, 630 k-points, spin-polarised): 92 s on 16 vCPUs (Intel Xeon).", "Our DFT code, r²SCAN single point (12 atoms, 630 k-points, spin-polarised): 98 s on 16 vCPUs (AMD EPYC).", "Together these used 1.7 vCPU-hours."]}}